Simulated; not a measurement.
{"formula": "Ba3(PO4)2", "space_group": "R-3m", "property": "lattice thermal conductivity", "of": {"temperature_K": 300}, "method": {"name": "the phonons' Boltzmann equation with three-phonon, four-phonon and isotope scattering, and wave-like tunnelling between branches, on forces from r²SCAN", "program": "The DFT code, phono3py 4.13 and FourPhonon 1.3, with our own scripts for the force constants", "known_error": "In our test of r²SCAN near 300 K on 44 crystals that are bonded in three dimensions, it lay typically 13% above single crystals' measured values and 50% above polycrystals', and one in ten was off by a factor of 2."}, "notes": ["The conductivity is a mean over directions, for the perfect lattice as it is at 0 K, whether or not that survives to this temperature.", "The force constants were fitted to the forces in 88 randomly displaced supercells, with Born charges found by perturbation theory with r²SCAN.", "The strongest bonds set the cubic forces' share, which says little of a loosely held atom.", "The carriers' medians are weighted by the heat that each mode carries, and that of the free path needn't be the product of the other two. These medians follow whichever modes still carry the heat, so more scattering can raise them.", "Branches are counted from the lowest at each wavevector.", "The phonons' mesh has 729 wavevectors, and a listed mode's share of the heat is that of all its equivalent wavevectors together. The modes nearest Γ also stand for the longer waves that the mesh misses, so their shares, and those of the lowest frequencies, depend on the mesh. The four-phonon rates are sampled at random, so the lifetime and share of a mode that is scattered mostly that way can be far off.", "Tunnelling between branches is in the conductivity, and is left out of the shares of the heat and of the medians.", "The grains' walls are taken to scatter every phonon. The values by axis within one grain have the bulk crystal's tunnelling.", "An element's sites are numbered in the order in which the structure lists them.", "Wavevectors q are in the reciprocal axes of the conventional cell.", "The remaining notes are on the crystal's structure and ground state.", "The gap in r²SCAN is typically 20 to 30% too narrow, by our tests."], "values": {"conductivity_W_per_m_K": 1.9, "conductivity_by_axis_W_per_m_K": {"a": 1.8, "b": 1.8, "c": 2.2}, "isotopically_pure_conductivity_W_per_m_K": 1.9, "conductivity_in_100_nm_grains_W_per_m_K": 1.5, "conductivity_by_axis_within_one_100_nm_grain_W_per_m_K": {"a": 1.4, "b": 1.4, "c": 1.7}, "frequency_below_which_heat_is_carried_in_100_nm_grains_cm-1": {"50%": 61, "90%": 189}, "percent_of_heat_by_the_lowest_three_branches_in_100_nm_grains": 56, "lattice_thermal_diffusivity_mm2_per_s": 0.96, "isochoric_heat_capacity_MJ_per_m3_K": 2.01, "heat_carriers": {"median_free_path_nm": 15, "median_speed_km_per_s": 2.5, "median_lifetime_ps": 6.1, "percent_of_heat_capacity_that_carries_half_the_heat": 0.81}, "frequency_below_which_heat_is_carried_cm-1": {"50%": 47, "90%": 165}, "percent_of_heat_by_frequency_cm-1": {"0 to 25": 11, "25 to 50": 43, "50 to 75": 11, "75 to 100": 13, "100 to 125": 7, "125 to 150": 3, "150 to 175": 2, "175 to 200": 2, "200 to 225": 1, "225 to 250": 1, "over 250": 5}, "percent_of_heat_by_branch": {"1": 17, "2": 25, "3": 22, "4": 3, "5": 6, "6": 5, "7 to 39": 20}, "modes_that_carry_the_most_heat": [{"branch": 3, "at": "q = (1/9, 0, 0)", "equivalent_wavevectors": 6, "frequency_cm-1": 37, "speed_km_per_s": 4.8, "lifetime_ps": 15, "percent_of_heat": 7.2}, {"branch": 2, "at": "q = (1/9, 0, 0)", "equivalent_wavevectors": 6, "frequency_cm-1": 21, "speed_km_per_s": 2.9, "lifetime_ps": 26, "percent_of_heat": 4.5}, {"branch": 3, "at": "q = (1/9, 0, 1/3)", "equivalent_wavevectors": 6, "frequency_cm-1": 43, "speed_km_per_s": 4.4, "lifetime_ps": 10, "percent_of_heat": 3.4}, {"branch": 3, "at": "q = (0, 1/9, 1/3)", "equivalent_wavevectors": 6, "frequency_cm-1": 48, "speed_km_per_s": 4.8, "lifetime_ps": 8.2, "percent_of_heat": 3.1}, {"branch": 2, "at": "q = (1/9, 0, 1/3)", "equivalent_wavevectors": 6, "frequency_cm-1": 28, "speed_km_per_s": 2.9, "lifetime_ps": 22, "percent_of_heat": 3.1}, {"branch": 3, "at": "q = (0, 0, 1/3)", "equivalent_wavevectors": 2, "frequency_cm-1": 28, "speed_km_per_s": 5.2, "lifetime_ps": 25, "percent_of_heat": 3.1}, {"branch": 2, "at": "q = (0, 1/9, 1/3)", "equivalent_wavevectors": 6, "frequency_cm-1": 26, "speed_km_per_s": 2.7, "lifetime_ps": 23, "percent_of_heat": 2.9}, {"branch": 1, "at": "q = (1/9, 0, 0)", "equivalent_wavevectors": 6, "frequency_cm-1": 19, "speed_km_per_s": 2.5, "lifetime_ps": 18, "percent_of_heat": 2.3}], "heat_capacity_weighted_anharmonic_linewidth_percent_of_frequency": 2.8, "cubic_forces_at_classical_thermal_displacements_percent_of_harmonic": 15, "four_phonon_percent_of_heat_carrying_phonons_scattering": 16, "tunnelling_percent_of_conductivity": 11}, "structure": {"cell": {"a": 5.613, "c": 21.063}, "sites": [["Ba", "3a", 0, 0, 0], ["Ba", "6c", 0, 0, 0.2088], ["P", "6c", 0, 0, 0.4075], ["O", "6c", 0, 0, 0.3345], ["O", "18h", 0.1501, 0.8499, 0.5674]], "relaxed_in": "r²SCAN", "starting_structure": "a measured one from the Crystallography Open Database"}, "ground_state": {"method": "r²SCAN", "program": "dft", "energy_above_hull_meV_per_atom": 0, "magnetic_order": "none"}, "notes_on_the_results": {"notes": ["The conductivity would be 21% higher without four-phonon scattering, and unchanged in the relaxation-time approximation.", "Our own correction for the longest sound waves, which phono3py's mesh samples poorly, gives 13% of the conductivity.", "Tunnelling isn't calculated again for the mean values without four-phonon scattering, with one isotope of each element and in grains, but is held at 0.21 W/(m K).", "By the fitted force constants, the lowest optical mode at Γ is 67 cm⁻¹, moving the atoms mostly perpendicular to c, with 74% of its kinetic energy on Ba (65% on Ba1) and 24% on O (18% on O1); and the lowest mode of the waves that double the cell, at q = (0, 0, 3/2), is 54 cm⁻¹, moving the atoms mostly perpendicular to c, with 90% of its kinetic energy on Ba (84% on Ba1).", "A separate calculation of its harmonic spectrum, by frozen waves, found no imaginary mode at its own wavevectors."]}, "run_times": {"this_property": ["Drawing of randomly displaced supercells: 2 s on 4 vCPUs (AMD EPYC).", "r²SCAN single point, 42 runs: from 9 s (52 atoms, 6 k-points) to 26 s (65 atoms, 4 k-points) on 4 vCPUs (AMD EPYC), summing to 13 min.", "r²SCAN single point, 50 runs: from 7 s (52 atoms, 2×2×2 k-mesh) to 17 s (65 atoms, 12 k-points) on 16 vCPUs (AMD EPYC), summing to 9.2 min.", "r²SCAN DFPT permittivity and Born charges with their ground state (13 atoms, 4×4×4 k-mesh, further k-points of its own for the field's response): 9 s on 16 vCPUs (AMD EPYC).", "phono3py and FourPhonon, phonon Boltzmann transport with three-phonon scattering and randomly sampled four-phonon processes, after a fit of force constants to given forces (13 atoms, 729 three-phonon q-points): 4.0 min on 16 vCPUs (Intel Xeon).", "Together these used 4.4 vCPU-hours."]}}